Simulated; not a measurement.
{"formula": "Na2SiO3", "space_group": "Cmc2_1", "property": "relaxed structure and formation energy", "method": {"name": "r²SCAN", "program": "dft", "known_error": "On oxides and halides in our tests, it missed measured formation enthalpies by 0.07 eV per atom and volumes by 1% on average. Its competing phases and elements may have used any of our builds. Put on one zero, their energies agreed within 0.13 meV per atom in nine of ten, but about one magnetic run in fifty ended in another state."}, "notes": ["A learned potential took the relaxation's first steps, and DFT finished it. No distortion of lower symmetry was looked for, except any that an order of spins or orbitals brings, so the crystal may be unstable against one.", "The hull is built from a list of measured and predicted phases of these elements, in the same method. Most of those were relaxed by a learned potential and then loosely by DFT, which in a few left the potential's cell as it was.", "A label such as O1 counts that element's sites, in the structure's order.", "The formation energy is relative to bcc Na, diamond Si and O₂ molecules.", "Our list of phases has no other structure of this formula, so none was compared.", "The gap in r²SCAN is typically 20 to 30% too narrow, by our tests."], "structure": {"cell": {"a": 10.514, "b": 6.064, "c": 4.795}, "sites": [["Na", "8b", 0.1654, 0.1616, 0], ["Si", "4a", 0, 0.3418, 0.4611], ["O", "4a", 0, 0.4138, 0.1223], ["O", "8b", 0.1299, 0.2116, 0.5179]], "relaxed_in": "r²SCAN", "before_relaxation": {"source": "a measured one from the Crystallography Open Database", "space_group": "Cmc2_1", "cell": {"a": 10.43, "b": 6.02, "c": 4.81}, "sites": [["Na", "8b", 0.166, 0.161, 0], ["Si", "4a", 0, 0.334, 0.437], ["O", "4a", 0, 0.423, 0.105], ["O", "8b", 0.13, 0.214, 0.5]]}}, "values": {"formation_energy_eV_per_atom": -2.555, "energy_above_hull_meV_per_atom": 0, "cohesive_energy_eV_per_atom": 5.11, "band_gap_eV": 4.64, "gap_is_direct": false, "least_direct_gap_eV": 4.93, "density_g_per_cm3": 2.65, "volume_Å3_per_atom": 12.74, "magnetic_order": "none", "dimensions_of_bonding": 3, "is_polar": true, "nearest_neighbours_Å": {"Si–O": 1.6, "Na–O": 2.29}, "neighbours": {"Na": "5 O at 2.29 to 2.53 Å [distorted NaO₅ trigonal bipyramid]", "Si": "4 O (2 at 1.60, 1 at 1.67 and 1 at 1.68 Å) [SiO₄ tetrahedron, angles 103 to 117°]", "O1": "2 Si at 1.67 and 1.68 Å (133° apart) and 2 Na at 2.39 Å", "O2": "1 Si at 1.60 Å and 4 Na at 2.29 to 2.53 Å"}, "shortest_distances_of_other_pairs_Å": {"Na–Si": 3.02, "Si–Si": 3.07, "Na–Na": 3.1}, "lowest_mixture_of_other_formulas": [{"formula": "Na6Si2O7", "space_group": "P-1", "share_of_atoms": 0.625, "formation_energy_eV_per_atom": -2.377, "structure_is_from": "the Materials Project"}, {"formula": "Na2Si2O5", "space_group": "P2_1/c", "share_of_atoms": 0.375, "formation_energy_eV_per_atom": -2.728, "structure_is_from": "the Materials Project"}], "energy_above_that_mixture_meV_per_atom": -46}, "measured": ["Measured at an unlisted temperature: a = 10.430 Å, b = 6.020 Å and c = 4.810 Å (Grund and Pizy, Acta Crystallographica 5, 837, 1952; COD 2310858). The relaxed volume is 1.2% larger. In the measured cell, the relaxed fractional coordinates put every atom within 0.08 Å of its measured place.", "The measured enthalpy of formation is −2.7 eV per atom, at room temperature, taken here to be of the form with space group Cmc2_1 (quoted by Friedrich et al., arXiv:1811.08952, 2018).", "The measured melting point is 1362 K (quoted by Kracek, Geological Survey Bulletin 1144-D, 1963).", "The measured standard entropy is 18.97 J/(K·mol of atoms), at 298 K (quoted by Tanaka, 1965).", "A measured enthalpy of formation is usually for about 298 K, and from the elements in their standard states. It includes zero-point motion and the heat that the compound and its elements take up from 0 K, which a calculated formation energy leaves out.", "Measured: density 2.614 g/cm³.", "Measured: density 2.61 g/cm³ (orthorhombic, 293 K).", "Measured: formation enthalpy -1528 kJ/mol (crystalline state).", "Measured: formation enthalpy -383.91 kcal/mol (298 K).", "Measured: formation enthalpy -1554.9 kJ/mol, or -2.6859 eV/atom (298 K).", "Measured: volume 12.58 Å³/atom (diffraction)."], "notes_on_the_results": {"notes": ["Through its 5 O, Na shares edges with 4 Na and 1 Si, and corners with 5 Na (Na–O–Na 93 to 157°) and 4 Si. Through its 4 O, Si shares edges with 2 Na, and corners with 8 Na and 2 Si (Si–O–Si 133°).", "The relaxed crystal is itself among the listed phases, one from the Materials Project, and the Materials Project or the COD lists a sample in its space group.", "No moments survive from a start with parallel spins.", "The band gap is indirect, from the zone-boundary point k = (0, 0, 0.5) to Γ. The least direct gap lies at Γ. Here k is in the reciprocal axes of the conventional cell."]}, "run_times": {"relaxation_and_ground_state": ["r²SCAN single point, 2 runs (12 atoms): 7 s (252 k-points) and 12 s (72 k-points, spin-polarised) on 4 vCPUs.", "r²SCAN relaxation (12 atoms, 72 k-points, 5 steps): 14 s on 4 vCPUs (Intel Xeon 6975P-C).", "r²SCAN single point with band energies, 2 runs (12 atoms, 72 k-points): 7 s (bands at 15 k-points) and 34 s (bands at 86 k-points) on 4 vCPUs (AMD EPYC).", "Together these used 4.9 vCPU-minutes."]}}